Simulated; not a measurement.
{"formula": "IrP3", "space_group": "Im-3", "property": "dielectric response", "method": {"name": "r²SCAN perturbation theory, at 0 K", "program": "dft"}, "notes": ["In our tests on crystals that have gaps under 1.5 eV and no Pb or Bi, the electronic permittivity was up to 40% off.", "The indices and the reflectance, at normal incidence, hold well below the gap and above the vibrations, and the polarisability is by Clausius and Mossotti's relation.", "Tensors have x along a and y in the plane of a and b, and a Born tensor is that of the atom at its site's listed position, with a row for each direction of the field.", "The listed frequencies are harmonic, at Γ and transverse, with each degenerate set given once. Stability away from Γ wasn't calculated.", "The values leave out spin–orbit coupling."], "caution": "Some of these results are doubtful; see the notes after them.", "structure": {"cell": {"a": 8.043}, "sites": [["Ir", "8c", 0.25, 0.25, 0.25], ["P", "24g", 0, 0.1392, 0.3542]], "relaxed_in": "r²SCAN", "starting_structure": "a calculated one from the Materials Project"}, "values": {"static_permittivity": 15.9, "electronic_permittivity": 12.8, "ionic_permittivity": 3.09, "refractive_index": 3.58, "principal_refractive_indices": [3.575, 3.575, 3.575], "birefringence": 0.0, "reflectance_below_the_gap": 0.317, "electronic_polarisability_Å3_per_formula_unit": 12.4, "static_permittivity_tensor": [[15.9, 0, 0], [0, 15.9, 0], [0, 0, 15.9]], "electronic_permittivity_tensor": [[12.8, 0, 0], [0, 12.8, 0], [0, 0, 12.8]], "born_charges_e": [{"site": "Ir", "mean": -4.62, "tensor": [[-4.62, -0.23, 0.23], [0.23, -4.62, -0.23], [-0.23, 0.23, -4.62]]}, {"site": "P", "mean": 1.54, "tensor": [[1.27, 0, 0], [0, 1.78, -0.3], [0, -0.17, 1.58]]}], "infrared_active_frequencies_cm-1": [172, 177, 246, 286, 356, 412, 496], "permittivity_that_each_adds": [0.05, 0.0, 0.08, 2.6, 0.36, 0.0, 0.0], "other_optical_frequencies_cm-1": [145, 157, 238, 333, 364, 396, 398, 409, 436, 463, 471, 488], "highest_polar_longitudinal_frequency_cm-1": 496}, "ground_state": {"method": "r²SCAN", "program": "dft", "energy_above_hull_meV_per_atom": 0, "magnetic_order": "none"}, "notes_on_the_results": {"notes": ["The k-mesh may be coarse for the vibrations. It wasn't refined further, since a small error in their forces would change the static permittivity by under 4%.", "The least direct gap is only 0.61 eV in r²SCAN, whose gaps are usually too narrow, so the electronic permittivity and the figures that follow from it may be too large. In our tests r²SCAN's ε∞ was 7% above measurement in GaAs, but 29% in Cu₂O, whose band edge has d states.", "Of the 3.09 that the ions add to the mean permittivity, 2.60 comes from the vibration at 286 cm⁻¹ (kinetic energy 75% P and 25% Ir) and 0.36 from that at 356 cm⁻¹ (89% P and 11% Ir). The polar vibrations' mean frequency, weighted by what each adds and taken over inverse squares, is 290 cm⁻¹.", "The lowest optical vibration's kinetic energy is 95% Ir, and the highest one's 99% P.", "The structure's symmetry forbids piezoelectricity.", "The remaining notes are on the crystal's structure and ground state.", "In r²SCAN, a gap as narrow as this crystal's is often half the real one, or less."], "on_the_method": {"known_error": "In our tests against measurements, in r²SCAN, electronic permittivities over 5, in transition metals' compounds, were typically 16% too high (12 crystals), and static ones under 20 in those compounds were 13% off (10, mostly measured at room temperature)."}}, "run_times": {"this_property": ["r²SCAN DFPT Γ-point phonons, permittivity and Born charges with their ground state (16 atoms, 6×6×6 k-mesh, 6×6×6 k-mesh for the density and further k-points of its own for the field's response): 79 s on 16 vCPUs (AMD EPYC)."]}}